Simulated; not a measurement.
{"film": "amorphous In–Ga oxide (In:Ga = 2:1)", "defect": "one added H", "method": "Plane-wave PAW DFT in VASP 6.6.1, with the potentials In_d, Ga_d_GW, Zn, O and H, at 450 eV, in a periodic amorphous cell of about 72 metal atoms, made self-consistent at the one k-point (¼, ¼, ¼). Each run begins with a rough one in PBEsol, which in a charged cell gives a BRMIX warning, as it starts from neutral atoms. Every run is a single point at a structure that r²SCAN relaxed in our DFT code, in a cell that a learned potential had quenched. A defect's structure is a minimum from a search about one site. It needn't be the lowest there, nor its charge the stable one. The cell has one defect for about 100 O, and a uniform background cancels any charge. Its O are matched to the perfect film's by the least movement, which also names any vacant site, and a distance from the defect is from the nearest of that site and its H. r²SCAN and LAK are meta-GGAs, and HSE06 is a screened hybrid. A shift is a core electron's binding energy, as XPS sees it, less its element's mean in the perfect cell. An initial-state shift has no hole, and is that of the depth of r²SCAN's 1s level, for the metals too. A shift with the hole comes from the cost in total energy of taking an electron from one atom's O 1s, In 3d, Ga 2p or Zn 2p shell and out of the cell, while the valence electrons relax, without spin, and the atoms and the other core electrons are held. That cost less the 1s level's depth is set against its mean over eight O, or two atoms of that metal, drawn at random from the perfect cell, and the difference is added to the initial-state shift. A defect's cell is aligned with the perfect one on the levels of the half of the atoms that lie furthest from the defect. The atoms described are any hydroxyl's O, the nearest metal to any H on metal and, where electrons are trapped, the nearby metal or pair of metals whose spheres gain most s electrons in r²SCAN. Beside an H, those must also match the metals that hold the electrons in our DFT code. If that leaves no O or no metal, the most changed one is added, which is that within 4 Å whose 1s level the defect moves most, up or down. In, Ga and Zn count as bonded to O within 2.65, 2.35 and 2.5 Å, and to H within 2.45, 2.2 and 2.25, and H to O within 1.3.", "film's_making": "The film is modelled by 8 cubic, periodic and stoichiometric cells of 180 atoms, with no surface and no hydrogen of their own. A learned potential cooled each from a melt, at 10 K/ps from 1,900 to 700 K, at no pressure. r²SCAN relaxed the cells to zero pressure, though a cube keeps a shear stress of about 1 GPa, and aged them: it put a vacancy (neutral, and +2) or a proton at each O, or a hydride beside each metal atom, relaxed, undid that and relaxed again, and kept any form that was over 0.04 eV lower with no O–O or metal–metal bond. A wider search can still find lower ones. A sputtered or ALD film isn't made so, and its structure may differ.", "known_errors": "An initial-state shift can have the wrong sign beside a defect: in our first 450 or so defects, r²SCAN's hole added 0.4 to 1.0 eV at a hydroxyl, and took 0.3 to 1.0 eV from a metal with trapped electrons, 0.2 ± 0.1 from a hydride's metal and 0.1 ± 0.2 from an O beside a vacancy. Beside a charged defect that was alone, with no free carriers, the shifts would be roughly 0.2 eV higher for each positive charge and lower for each negative one, which can be 100% of them, and that isn't added. The few drawn atoms leave the zero of the shifts with a hole unsure by about 0.04 eV, or 8% of a shift of 0.5 eV. In five defects' cells, a cutoff of 600 eV or four k-points moved r²SCAN's shifts by at most 0.01 eV, or 2% of their mean size. Between gases, such shifts were within about 5% of those of PySCF with all electrons, though each metal had only two or three gases. No larger cell was tried, and no second code has repeated a film.", "lab_check": "Against hydroxyls' measured O 1s shifts in eight crystalline hydroxides and oxyhydroxides, r²SCAN's were 14% (0.16 eV) off on average, mostly too small, which passes our bar of 25%. LAK's and HSE06's were 12% off. In amorphous InGaZnO₄, ZnGa₂O₄ and ZnAl₂O₄, seven separations of O 1s from a metal's line, less the same in that metal's own oxide, were 92% (0.23 eV) off in r²SCAN, which misses that bar, though the sources themselves scatter by 0.1 to 0.3 eV. The shifts of metal–metal bonds in GaSe and InSe had the right sign and were 33% too small, but are too few for a test. No shift at a vacancy or a hydride was checked.", "series": "XPS shifts: added H atoms in amorphous In–Ga oxide (In:Ga = 2:1)", "cell": {"name": "cell 6, site 137", "atoms_with_no_defect": "In48 Ga24 O108", "side_Å": 13.28, "film's_density_g/cm³": 6.44}, "charge": "−1", "hydrogen_is": "a hydroxyl", "atoms_within_4_Å_of_the_defect_or_described_below,_by_their_numbers_in_this_cell,_xyz_in_Å": "H 180: 0.00 0.00 0.00; O 128: -0.23 0.95 -0.07; O 168: 0.09 -1.82 -0.24; In 29: -0.75 1.41 1.99; O 81: 2.10 1.44 0.63; O 162: 0.65 0.44 -2.58; In 14: -2.10 1.31 -1.23; In 31: 1.42 -1.45 -1.89; In 38: 1.44 1.96 -1.34; Ga 55: -1.69 -2.08 -0.83; O 139: -2.60 1.00 0.81; O 137: -2.14 -0.69 -1.94; O 107: 3.08 -0.65 -0.81; Ga 51: -0.95 -1.00 3.07; O 126: -0.88 3.01 -1.49; Ga 65: 3.35 0.14 0.97; In 11: 0.83 -3.36 1.00; O 92: 2.56 -0.57 2.60; O 155: -2.90 -2.22 0.56; O 179: -0.43 -2.68 2.56; In 28: -0.98 -0.19 -3.71; O 89: 0.90 2.78 2.72", "about_this_form": ["A wider search in r²SCAN has since found a lower form at this site and charge.", "Its H is bonded as at charge +1, and metals nearby trap the two further electrons. Except in Ga-rich films with no In, such forms nearly always lie over their site's form at +1 in HSE06, even with the Fermi level at the conduction edge.", "The film doesn't go back once this defect is undone, so its changes include a lasting rearrangement."], "atoms": [{"line": "O 1s of atom 128", "is": "a hydroxyl's O", "neighbours_(and_how_many_O_each_metal_has)": "In at 2.18 Å (4 O), In at 2.23 Å (6 O), In at 2.32 Å (7 O); H at 0.980 Å", "from_the_defect_Å": 0.98, "in_the_perfect_film": "Ga at 1.80 Å (4 O), In at 2.02 Å (6 O), In at 2.11 Å (6 O)", "moved_from_there_Å": 2.91, "initial-state_shift_in_r²SCAN_eV": 0.04, "of_which_the_change_from_the_perfect_film_eV": 0.57, "shift_with_the_hole_eV": {"r²SCAN": 0.62, "LAK": 0.72, "HSE06": 0.62}}, {"line": "In 3d of atom 29", "is": "a metal with a share of the trapped electrons", "neighbours": "O at 2.18, 2.20, 2.23 and 2.27 Å; nearest metal Ga at 2.64 Å", "from_the_defect_Å": 2.55, "in_the_perfect_film": "O at 2.02, 2.20, 2.21, 2.23, 2.27 and 2.27 Å; nearest metal Ga at 3.07 Å", "moved_from_there_Å": 0.71, "s_electrons_gained_in_r²SCAN": 0.14, "initial-state_shift_in_r²SCAN_eV": 0.6, "of_which_the_change_from_the_perfect_film_eV": 0.56, "shift_with_the_hole_eV": {"r²SCAN": 0.11, "LAK": 0.11, "HSE06": 0.1}}, {"line": "Ga 2p of atom 51", "is": "a metal with a share of the trapped electrons", "neighbours": "O at 1.83, 1.86 and 1.91 Å; nearest metal In at 2.64 Å", "from_the_defect_Å": 3.37, "in_the_perfect_film": "O at 1.80, 1.83, 1.83 and 1.89 Å; nearest metal In at 3.34 Å", "moved_from_there_Å": 0.25, "s_electrons_gained_in_r²SCAN": 0.07, "initial-state_shift_in_r²SCAN_eV": 0.33, "of_which_the_change_from_the_perfect_film_eV": 0.73, "shift_with_the_hole_eV": {"r²SCAN": -0.18, "LAK": -0.24, "HSE06": -0.18}}], "other_atoms_within_4_Å": {"columns": "the atom (and its neighbours), its distance from the defect in Å, its initial-state shift in r²SCAN, and the change in that from the perfect film, in eV", "rows": ["O 168 (In2Ga) 1.84 0.30 0.32", "O 81 (InGa2, was In2Ga2) 2.63 -0.51 -0.32", "O 162 (In3) 2.70 -0.61 -0.23", "In 14 (6 O, was 5 O) 2.76 -0.24 -0.37", "In 31 (6 O) 2.77 -0.37 0.17", "In 38 (7 O, was 6 O) 2.78 -0.11 0.15", "Ga 55 (4 O) 2.81 -0.18 0.18", "O 139 (In3Ga) 2.90 -0.18 -0.35", "O 137 (In2Ga) 2.97 -0.14 -0.03", "O 107 (In3Ga) 3.25 0.08 -0.09", "O 126 (In4) 3.47 -0.21 -0.67", "Ga 65 (5 O) 3.49 -0.18 -0.08", "In 11 (5 O) 3.60 0.51 0.15", "O 92 (In2Ga) 3.69 0.09 0.35", "O 155 (InGa2) 3.69 0.30 0.10", "O 179 (In2Ga) 3.73 0.05 0.20", "In 28 (6 O) 3.84 -0.25 -0.20", "O 89 (In3Ga) 3.99 0.71 0.23"]}, "initial-state_shifts_in_r²SCAN_of_the_cell's_107_O_other_than_a_hydroxyl's": {"mean_change_from_the_perfect_film_of_the_11_within_4_Å_eV": -0.04, "greatest_eV": {"here": 0.98, "at_the_same_sites_in_the_perfect_film": 0.8}, "number_over_+0.8_eV": {"here": 1, "at_the_same_sites_in_the_perfect_film": 0}}, "rough_addition_to_the_shifts_beside_the_defect_if_it_were_alone,_with_no_background_or_free_carriers,_as_a_point_charge_in_the_film's_calculated_static_permittivity_eV": -0.17, "mean_seconds_for_one_hole_on_16_vCPUs,_with_the_last_two_starting_from_r²SCAN's_orbitals": {"the start in PBEsol": 304, "r²SCAN": 503, "LAK": 742, "HSE06": 3050}, "run_times": ["r²SCAN ground state, with core levels and field gradients, in VASP, 2 runs (180 to 181 atoms): 545 to 685 s each on 16 vCPUs (AMD EPYC, Intel Xeon).", "single points with a core hole in r²SCAN, then LAK, then HSE06, in VASP, 3 runs (181 atoms): 3,294 to 5,957 s each on 16 vCPUs (AMD EPYC).", "LAK ground state, with core levels and field gradients, in VASP (181 atoms): 1,258 s on 16 vCPUs (AMD EPYC).", "HSE06 ground state, with core levels and field gradients, in VASP (181 atoms): 2,766 s on 16 vCPUs (Intel Xeon)."]}